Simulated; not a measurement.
{"formula": "Ru2ZrSn", "space_group": "P4/mmm", "property": "Mössbauer parameters", "of": {"nucleus": "119Sn"}, "method": {"name": "r²SCAN", "program": "dft", "known_error": "In our tests its isomer shifts missed 27 measured ones by 0.12 mm/s on average, and its splittings were typically a quarter off, and too large for tin(II)."}, "notes": ["The parameters are for atoms at rest. Velocities are for the γ ray of 23.87 keV. The splitting has the sign of eQVzz, for the excited level's tabulated quadrupole moment Q of −132 mb (Stone, IAEA, INDC(NDS)-0833, 2021).", "The isomer shift is against CaSnO₃ or SnO₂, from the density at the nucleus by a straight line that is fitted to the measured shifts of 27 sites. How well it ranks similar crystals hasn't been tested.", "Spin–orbit coupling is left out, which can move the gradients at and beside Sn. In our tests it moved some heavy elements' by next to nothing, and Bi's in Bi₂Se₃ by over half."], "structure": {"cell": {"a": 4.481, "c": 3.317}, "sites": [["Ru", "2e", 0, 0.5, 0.5], ["Zr", "1a", 0, 0, 0], ["Sn", "1c", 0.5, 0.5, 0]], "relaxed_in": "r²SCAN", "starting_structure": "a calculated one from the Open Quantum Materials Database"}, "values": {"sites": {"Sn": {"isomer_shift_mm_per_s": 1.2, "quadrupole_splitting_mm_per_s": -0.79, "Vzz_1e21_V_per_m2": 9.54, "asymmetry": 0, "Vzz_axis": "along c"}}}, "ground_state": {"method": "r²SCAN", "program": "dft", "energy_above_hull_meV_per_atom": 73, "magnetic_order": "none"}, "notes_on_the_results": {"notes": ["By Löwdin's projections, Sn's valence shell holds 1.20 s and 2.82 p electrons, of which the p orbital along the axis of Vzz holds 0.83 electrons, and the two across it 0.99 each on average. These counts move charge from anions to cations, so they compare only between sites with like neighbours, and to about 0.03 electron. In our tests an imbalance of under 0.2 electron followed the gradient poorly. In a few test crystals an s electron was worth about +3.6 mm/s of shift, and a p electron −0.4.", "The remaining notes are on the crystal's structure and ground state.", "The crystal lies 73 meV per atom above another structure of this formula, one from the Materials Project in space group Fm-3m."]}, "run_times": {"this_property": ["r²SCAN single point with electric field gradients (4 atoms, 14,904 k-points): 13 s on 16 vCPUs (AMD EPYC).", "r²SCAN single point with electric field gradients (4 atoms, 5,508 k-points): 16 s on 4 vCPUs (AMD EPYC).", "r²SCAN single point (4 atoms, 3,146 k-points): 11 s on 4 vCPUs (AMD EPYC).", "Together these used 5.3 vCPU-minutes."]}}